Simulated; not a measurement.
{"series": "the dangling bonds of one stack, in a stack of Al₂O₃ on 4H-SiC(0001)", "what_changes": "its site", "about": "These values are gathered from the members' own records, and the series may have further members that aren't given here. A pair of members is compared in the methods that have both. The methods disagree on it if two put it in opposite orders, each by more than any stated margin, and it's otherwise too close to tell if one is within that margin. Signs are counted likewise. A percentage is null where the mean size is within the margin. Agreement between methods doesn't show that they're right.", "quantities": [{"quantity": "the level +1/0, in eV over the valence edge of 4H-SiC", "methods_and_checks": ["Plane-wave PAW DFT, with waves that fade out about a cutoff of 510 eV and end at 561, the one k-point (¼, ¼, ¼) and 0.01 eV of Gaussian smearing. The meta-GGA r²SCAN and the screened hybrid HSE06 each relaxed all the atoms, at a fixed lattice. Each cell is a periodic stack of 200 to 350 atoms or so, and a charge's images are corrected for in a model of layered dielectrics. Each charge has the lowest form that a search found near that site with the charge kept at the defect. Where a level lies outside the stack's gap, one of its charges is only metastable, and may lie several eV over a form that gives its carrier to the bands. A layer's band edges are calculated apart, in the same functional on a k-mesh, and lined up by the potential at its inner atoms. They are the bulk material's, and lack a thin layer's confinement, though a monolayer's are those of the lone sheet. A crystal's have r²SCAN's shift from spin–orbit coupling, which nothing else has, and a glass's lie in the tails of its bands. Against 10 measured levels of dangling bonds at Si and SiC under SiO₂, HSE06 was 0.58 eV off on average (28% of the gap). That failed our check, as it did no better between like cases than predicting no change. On Si its +1/0 levels were on average 0.31 eV too low (28%), and its 0/−1 levels 0.13 eV too high (12%). On SiC those of a C adatom over a second-layer C, which may not be the measured centre, were 2.01 eV too high (62%). On the hollow site, which was tried afterwards, its +1/0 level was 0.43 eV too low (13%), and its 0/−1 level 0.92 eV too high (28%). Against 46 measured levels of main-group defects in bulk crystals, placed in the middle of such stacks' channels, HSE06 gave a value for 43, and was 0.13 eV off on average (7% of the gap). That missed our marks, but beat predicting no change between like cases. Against 24 measured levels of transition metals placed likewise, HSE06 was 0.18 eV off on average (13% of the gap). That passed our check. Against 9 measured levels in insulators, which are less surely assigned, HSE06 gave a value for 7, and was 0.54 eV off on average (8% of the insulator's calculated gap), mostly too low. That missed our marks, but beat predicting no change between like cases. Against 36 measured valence offsets at insulators, HSE06 was 0.73 eV off on average (36% of their size), mostly too low. That missed our marks, but beat predicting no change between like cases. HSE06's isotropic hyperfine couplings were a median of 22% from 9 measured ones. That missed our marks, but beat predicting no change between like cases. On Al₂O₃ on 4H-SiC(0001): The disorder of so small a cell leaves a built-in field of about 0.9 V/nm in the film, in HSE06, which shifts its levels with depth."], "members": [{"member": "a dangling bond on C, backed by three Si, 1.0 Å into the 4H-SiC from interface 2, the C face, (000-1), of 4H-SiC under Al₂O₃ (at H169)", "HSE06": -0.2, "HISS": -0.15, "TASK": -0.43}, {"member": "a dangling bond on C, backed by three Si, 1.1 Å into the 4H-SiC from interface 2, the C face, (000-1), of 4H-SiC under Al₂O₃ (at H172)", "HSE06": -0.11, "HISS": -0.06, "TASK": -0.37}, {"member": "a dangling bond on Si, backed by three C, 0.9 Å into the 4H-SiC from interface 1, the Si face, (0001), of 4H-SiC under Al₂O₃ (at H151)", "HSE06": 1.66, "HISS": 1.97, "TASK": 1.33, "r²SCAN": 1.14}, {"member": "a dangling bond on Si, backed by three C, 0.9 Å into the 4H-SiC from interface 1, the Si face, (0001), of 4H-SiC under Al₂O₃ (at H158)", "HSE06": 1.65, "HISS": 1.97, "TASK": 1.27, "r²SCAN": 1.13}], "agreement": {"margin": 0.05, "HISS against HSE06": {"on_each_member's_sign": {"agree": 4, "disagree": 0}, "on_each_pair's_order": {"agree": 5, "disagree": 0, "too_close_to_tell": 1}, "mean_difference": 0.183, "mean_absolute_difference_as_percent_of_the_mean_size": 20.2, "mean_absolute_difference_in_changes_between_members_as_percent_of_their_mean_size": 14.6}, "TASK against HSE06": {"on_each_member's_sign": {"agree": 4, "disagree": 0}, "on_each_pair's_order": {"agree": 5, "disagree": 0, "too_close_to_tell": 1}, "mean_difference": -0.3, "mean_absolute_difference_as_percent_of_the_mean_size": 33.1, "mean_absolute_difference_in_changes_between_members_as_percent_of_their_mean_size": 7.1}, "r²SCAN against HSE06": {"on_each_member's_sign": {"agree": 2, "disagree": 0}, "on_each_pair's_order": {"agree": 0, "disagree": 0, "too_close_to_tell": 1}, "mean_difference": -0.52, "mean_absolute_difference_as_percent_of_the_mean_size": 31.4, "mean_absolute_difference_in_changes_between_members_as_percent_of_their_mean_size": null}}}, {"quantity": "the level 0/−1, in eV over the valence edge of 4H-SiC", "methods_and_checks": ["Plane-wave PAW DFT, with waves that fade out about a cutoff of 510 eV and end at 561, the one k-point (¼, ¼, ¼) and 0.01 eV of Gaussian smearing. The meta-GGA r²SCAN and the screened hybrid HSE06 each relaxed all the atoms, at a fixed lattice. Each cell is a periodic stack of 200 to 350 atoms or so, and a charge's images are corrected for in a model of layered dielectrics. Each charge has the lowest form that a search found near that site with the charge kept at the defect. Where a level lies outside the stack's gap, one of its charges is only metastable, and may lie several eV over a form that gives its carrier to the bands. A layer's band edges are calculated apart, in the same functional on a k-mesh, and lined up by the potential at its inner atoms. They are the bulk material's, and lack a thin layer's confinement, though a monolayer's are those of the lone sheet. A crystal's have r²SCAN's shift from spin–orbit coupling, which nothing else has, and a glass's lie in the tails of its bands. Against 10 measured levels of dangling bonds at Si and SiC under SiO₂, HSE06 was 0.58 eV off on average (28% of the gap). That failed our check, as it did no better between like cases than predicting no change. On Si its +1/0 levels were on average 0.31 eV too low (28%), and its 0/−1 levels 0.13 eV too high (12%). On SiC those of a C adatom over a second-layer C, which may not be the measured centre, were 2.01 eV too high (62%). On the hollow site, which was tried afterwards, its +1/0 level was 0.43 eV too low (13%), and its 0/−1 level 0.92 eV too high (28%). Against 46 measured levels of main-group defects in bulk crystals, placed in the middle of such stacks' channels, HSE06 gave a value for 43, and was 0.13 eV off on average (7% of the gap). That missed our marks, but beat predicting no change between like cases. Against 24 measured levels of transition metals placed likewise, HSE06 was 0.18 eV off on average (13% of the gap). That passed our check. Against 9 measured levels in insulators, which are less surely assigned, HSE06 gave a value for 7, and was 0.54 eV off on average (8% of the insulator's calculated gap), mostly too low. That missed our marks, but beat predicting no change between like cases. Against 36 measured valence offsets at insulators, HSE06 was 0.73 eV off on average (36% of their size), mostly too low. That missed our marks, but beat predicting no change between like cases. HSE06's isotropic hyperfine couplings were a median of 22% from 9 measured ones. That missed our marks, but beat predicting no change between like cases. On Al₂O₃ on 4H-SiC(0001): The disorder of so small a cell leaves a built-in field of about 0.9 V/nm in the film, in HSE06, which shifts its levels with depth."], "members": [{"member": "a dangling bond on C, backed by three Si, 1.0 Å into the 4H-SiC from interface 2, the C face, (000-1), of 4H-SiC under Al₂O₃ (at H169)", "HSE06": 1.39, "HISS": 1.82, "TASK": 0.92, "r²SCAN": 1.02}, {"member": "a dangling bond on C, backed by three Si, 1.1 Å into the 4H-SiC from interface 2, the C face, (000-1), of 4H-SiC under Al₂O₃ (at H172)", "HSE06": 1.27, "HISS": 1.71, "TASK": 0.77, "r²SCAN": 0.94}, {"member": "a dangling bond on Si, backed by three C, 0.9 Å into the 4H-SiC from interface 1, the Si face, (0001), of 4H-SiC under Al₂O₃ (at H151)", "HSE06": 2.52, "HISS": 3.01, "TASK": 2.25, "r²SCAN": 2.12}, {"member": "a dangling bond on Si, backed by three C, 0.9 Å into the 4H-SiC from interface 1, the Si face, (0001), of 4H-SiC under Al₂O₃ (at H158)", "HSE06": 2.55, "HISS": 3.04, "TASK": 2.25, "r²SCAN": 2.14}], "agreement": {"margin": 0.05, "HISS against HSE06": {"on_each_member's_sign": {"agree": 4, "disagree": 0}, "on_each_pair's_order": {"agree": 5, "disagree": 0, "too_close_to_tell": 1}, "mean_difference": 0.463, "mean_absolute_difference_as_percent_of_the_mean_size": 23.9, "mean_absolute_difference_in_changes_between_members_as_percent_of_their_mean_size": 4.6}, "TASK against HSE06": {"on_each_member's_sign": {"agree": 4, "disagree": 0}, "on_each_pair's_order": {"agree": 5, "disagree": 0, "too_close_to_tell": 1}, "mean_difference": -0.385, "mean_absolute_difference_as_percent_of_the_mean_size": 19.9, "mean_absolute_difference_in_changes_between_members_as_percent_of_their_mean_size": 17.3}, "r²SCAN against HSE06": {"on_each_member's_sign": {"agree": 4, "disagree": 0}, "on_each_pair's_order": {"agree": 5, "disagree": 0, "too_close_to_tell": 1}, "mean_difference": -0.377, "mean_absolute_difference_as_percent_of_the_mean_size": 19.5, "mean_absolute_difference_in_changes_between_members_as_percent_of_their_mean_size": 5.4}}}, {"quantity": "the formation energy of charge +1, in eV, from the site with its H, with atoms exchanged with their elements and the Fermi level at the valence edge of 4H-SiC", "methods_and_checks": ["Plane-wave PAW DFT, with waves that fade out about a cutoff of 510 eV and end at 561, the one k-point (¼, ¼, ¼) and 0.01 eV of Gaussian smearing. The meta-GGA r²SCAN and the screened hybrid HSE06 each relaxed all the atoms, at a fixed lattice. Each cell is a periodic stack of 200 to 350 atoms or so, and a charge's images are corrected for in a model of layered dielectrics. Each charge has the lowest form that a search found near that site with the charge kept at the defect. Where a level lies outside the stack's gap, one of its charges is only metastable, and may lie several eV over a form that gives its carrier to the bands. A layer's band edges are calculated apart, in the same functional on a k-mesh, and lined up by the potential at its inner atoms. They are the bulk material's, and lack a thin layer's confinement, though a monolayer's are those of the lone sheet. A crystal's have r²SCAN's shift from spin–orbit coupling, which nothing else has, and a glass's lie in the tails of its bands. Against 10 measured levels of dangling bonds at Si and SiC under SiO₂, HSE06 was 0.58 eV off on average (28% of the gap). That failed our check, as it did no better between like cases than predicting no change. On Si its +1/0 levels were on average 0.31 eV too low (28%), and its 0/−1 levels 0.13 eV too high (12%). On SiC those of a C adatom over a second-layer C, which may not be the measured centre, were 2.01 eV too high (62%). On the hollow site, which was tried afterwards, its +1/0 level was 0.43 eV too low (13%), and its 0/−1 level 0.92 eV too high (28%). Against 46 measured levels of main-group defects in bulk crystals, placed in the middle of such stacks' channels, HSE06 gave a value for 43, and was 0.13 eV off on average (7% of the gap). That missed our marks, but beat predicting no change between like cases. Against 24 measured levels of transition metals placed likewise, HSE06 was 0.18 eV off on average (13% of the gap). That passed our check. Against 9 measured levels in insulators, which are less surely assigned, HSE06 gave a value for 7, and was 0.54 eV off on average (8% of the insulator's calculated gap), mostly too low. That missed our marks, but beat predicting no change between like cases. Against 36 measured valence offsets at insulators, HSE06 was 0.73 eV off on average (36% of their size), mostly too low. That missed our marks, but beat predicting no change between like cases. HSE06's isotropic hyperfine couplings were a median of 22% from 9 measured ones. That missed our marks, but beat predicting no change between like cases. On Al₂O₃ on 4H-SiC(0001): The disorder of so small a cell leaves a built-in field of about 0.9 V/nm in the film, in HSE06, which shifts its levels with depth."], "members": [{"member": "a dangling bond on C, backed by three Si, 1.0 Å into the 4H-SiC from interface 2, the C face, (000-1), of 4H-SiC under Al₂O₃ (at H169)", "HSE06": 2.2, "HISS": 2.19}, {"member": "a dangling bond on C, backed by three Si, 1.1 Å into the 4H-SiC from interface 2, the C face, (000-1), of 4H-SiC under Al₂O₃ (at H172)", "HSE06": 2.06, "HISS": 2.05}, {"member": "a dangling bond on Si, backed by three C, 0.9 Å into the 4H-SiC from interface 1, the Si face, (0001), of 4H-SiC under Al₂O₃ (at H151)", "HSE06": -0.18, "HISS": -0.4, "r²SCAN": 0.29}, {"member": "a dangling bond on Si, backed by three C, 0.9 Å into the 4H-SiC from interface 1, the Si face, (0001), of 4H-SiC under Al₂O₃ (at H158)", "HSE06": -0.02, "HISS": -0.27, "r²SCAN": 0.47}], "agreement": {"margin": 0.05, "all methods": {"on_each_member's_sign": {"agree": 2, "disagree": 2}, "on_each_pair's_order": {"agree": 6, "disagree": 0}}, "HISS against HSE06": {"on_each_member's_sign": {"agree": 3, "disagree": 0, "too_close_to_tell": 1}, "on_each_pair's_order": {"agree": 6, "disagree": 0}, "mean_difference": -0.123, "mean_absolute_difference_as_percent_of_the_mean_size": 11.0, "mean_absolute_difference_in_changes_between_members_as_percent_of_their_mean_size": 10.1}, "r²SCAN against HSE06": {"on_each_member's_sign": {"agree": 0, "disagree": 1, "too_close_to_tell": 1}, "on_each_pair's_order": {"agree": 1, "disagree": 0}, "mean_difference": 0.48, "mean_absolute_difference_as_percent_of_the_mean_size": 480.0, "mean_absolute_difference_in_changes_between_members_as_percent_of_their_mean_size": 12.5}}}, {"quantity": "the formation energy of charge 0, in eV, from the site with its H, with atoms exchanged with their elements", "methods_and_checks": ["Plane-wave PAW DFT, with waves that fade out about a cutoff of 510 eV and end at 561, the one k-point (¼, ¼, ¼) and 0.01 eV of Gaussian smearing. The meta-GGA r²SCAN and the screened hybrid HSE06 each relaxed all the atoms, at a fixed lattice. Each cell is a periodic stack of 200 to 350 atoms or so, and a charge's images are corrected for in a model of layered dielectrics. Each charge has the lowest form that a search found near that site with the charge kept at the defect. Where a level lies outside the stack's gap, one of its charges is only metastable, and may lie several eV over a form that gives its carrier to the bands. A layer's band edges are calculated apart, in the same functional on a k-mesh, and lined up by the potential at its inner atoms. They are the bulk material's, and lack a thin layer's confinement, though a monolayer's are those of the lone sheet. A crystal's have r²SCAN's shift from spin–orbit coupling, which nothing else has, and a glass's lie in the tails of its bands. Against 10 measured levels of dangling bonds at Si and SiC under SiO₂, HSE06 was 0.58 eV off on average (28% of the gap). That failed our check, as it did no better between like cases than predicting no change. On Si its +1/0 levels were on average 0.31 eV too low (28%), and its 0/−1 levels 0.13 eV too high (12%). On SiC those of a C adatom over a second-layer C, which may not be the measured centre, were 2.01 eV too high (62%). On the hollow site, which was tried afterwards, its +1/0 level was 0.43 eV too low (13%), and its 0/−1 level 0.92 eV too high (28%). Against 46 measured levels of main-group defects in bulk crystals, placed in the middle of such stacks' channels, HSE06 gave a value for 43, and was 0.13 eV off on average (7% of the gap). That missed our marks, but beat predicting no change between like cases. Against 24 measured levels of transition metals placed likewise, HSE06 was 0.18 eV off on average (13% of the gap). That passed our check. Against 9 measured levels in insulators, which are less surely assigned, HSE06 gave a value for 7, and was 0.54 eV off on average (8% of the insulator's calculated gap), mostly too low. That missed our marks, but beat predicting no change between like cases. Against 36 measured valence offsets at insulators, HSE06 was 0.73 eV off on average (36% of their size), mostly too low. That missed our marks, but beat predicting no change between like cases. HSE06's isotropic hyperfine couplings were a median of 22% from 9 measured ones. That missed our marks, but beat predicting no change between like cases. On Al₂O₃ on 4H-SiC(0001): The disorder of so small a cell leaves a built-in field of about 0.9 V/nm in the film, in HSE06, which shifts its levels with depth."], "members": [{"member": "a dangling bond on C, backed by three Si, 1.0 Å into the 4H-SiC from interface 2, the C face, (000-1), of 4H-SiC under Al₂O₃ (at H169)", "HSE06": 2.01, "HISS": 2.04, "r²SCAN": 1.89}, {"member": "a dangling bond on C, backed by three Si, 1.1 Å into the 4H-SiC from interface 2, the C face, (000-1), of 4H-SiC under Al₂O₃ (at H172)", "HSE06": 1.95, "HISS": 1.98, "r²SCAN": 1.82}, {"member": "a dangling bond on Si, backed by three C, 0.9 Å into the 4H-SiC from interface 1, the Si face, (0001), of 4H-SiC under Al₂O₃ (at H151)", "HSE06": 1.47, "HISS": 1.57, "r²SCAN": 1.43}, {"member": "a dangling bond on Si, backed by three C, 0.9 Å into the 4H-SiC from interface 1, the Si face, (0001), of 4H-SiC under Al₂O₃ (at H158)", "HSE06": 1.63, "HISS": 1.7, "r²SCAN": 1.59}], "agreement": {"margin": 0.05, "all methods": {"on_each_member's_sign": {"agree": 4, "disagree": 0}, "on_each_pair's_order": {"agree": 6, "disagree": 0}}, "HISS against HSE06": {"on_each_member's_sign": {"agree": 4, "disagree": 0}, "on_each_pair's_order": {"agree": 6, "disagree": 0}, "mean_difference": 0.0575, "mean_absolute_difference_as_percent_of_the_mean_size": 3.3, "mean_absolute_difference_in_changes_between_members_as_percent_of_their_mean_size": 12.9}, "r²SCAN against HSE06": {"on_each_member's_sign": {"agree": 4, "disagree": 0}, "on_each_pair's_order": {"agree": 6, "disagree": 0}, "mean_difference": -0.0825, "mean_absolute_difference_as_percent_of_the_mean_size": 4.7, "mean_absolute_difference_in_changes_between_members_as_percent_of_their_mean_size": 18.0}}}, {"quantity": "the formation energy of charge −1, in eV, from the site with its H, with atoms exchanged with their elements and the Fermi level at the valence edge of 4H-SiC", "methods_and_checks": ["Plane-wave PAW DFT, with waves that fade out about a cutoff of 510 eV and end at 561, the one k-point (¼, ¼, ¼) and 0.01 eV of Gaussian smearing. The meta-GGA r²SCAN and the screened hybrid HSE06 each relaxed all the atoms, at a fixed lattice. Each cell is a periodic stack of 200 to 350 atoms or so, and a charge's images are corrected for in a model of layered dielectrics. Each charge has the lowest form that a search found near that site with the charge kept at the defect. Where a level lies outside the stack's gap, one of its charges is only metastable, and may lie several eV over a form that gives its carrier to the bands. A layer's band edges are calculated apart, in the same functional on a k-mesh, and lined up by the potential at its inner atoms. They are the bulk material's, and lack a thin layer's confinement, though a monolayer's are those of the lone sheet. A crystal's have r²SCAN's shift from spin–orbit coupling, which nothing else has, and a glass's lie in the tails of its bands. Against 10 measured levels of dangling bonds at Si and SiC under SiO₂, HSE06 was 0.58 eV off on average (28% of the gap). That failed our check, as it did no better between like cases than predicting no change. On Si its +1/0 levels were on average 0.31 eV too low (28%), and its 0/−1 levels 0.13 eV too high (12%). On SiC those of a C adatom over a second-layer C, which may not be the measured centre, were 2.01 eV too high (62%). On the hollow site, which was tried afterwards, its +1/0 level was 0.43 eV too low (13%), and its 0/−1 level 0.92 eV too high (28%). Against 46 measured levels of main-group defects in bulk crystals, placed in the middle of such stacks' channels, HSE06 gave a value for 43, and was 0.13 eV off on average (7% of the gap). That missed our marks, but beat predicting no change between like cases. Against 24 measured levels of transition metals placed likewise, HSE06 was 0.18 eV off on average (13% of the gap). That passed our check. Against 9 measured levels in insulators, which are less surely assigned, HSE06 gave a value for 7, and was 0.54 eV off on average (8% of the insulator's calculated gap), mostly too low. That missed our marks, but beat predicting no change between like cases. Against 36 measured valence offsets at insulators, HSE06 was 0.73 eV off on average (36% of their size), mostly too low. That missed our marks, but beat predicting no change between like cases. HSE06's isotropic hyperfine couplings were a median of 22% from 9 measured ones. That missed our marks, but beat predicting no change between like cases. On Al₂O₃ on 4H-SiC(0001): The disorder of so small a cell leaves a built-in field of about 0.9 V/nm in the film, in HSE06, which shifts its levels with depth."], "members": [{"member": "a dangling bond on C, backed by three Si, 1.0 Å into the 4H-SiC from interface 2, the C face, (000-1), of 4H-SiC under Al₂O₃ (at H169)", "HSE06": 3.4, "HISS": 3.86, "r²SCAN": 2.91}, {"member": "a dangling bond on C, backed by three Si, 1.1 Å into the 4H-SiC from interface 2, the C face, (000-1), of 4H-SiC under Al₂O₃ (at H172)", "HSE06": 3.21, "HISS": 3.69, "r²SCAN": 2.76}, {"member": "a dangling bond on Si, backed by three C, 0.9 Å into the 4H-SiC from interface 1, the Si face, (0001), of 4H-SiC under Al₂O₃ (at H151)", "HSE06": 3.99, "HISS": 4.57, "r²SCAN": 3.56}, {"member": "a dangling bond on Si, backed by three C, 0.9 Å into the 4H-SiC from interface 1, the Si face, (0001), of 4H-SiC under Al₂O₃ (at H158)", "HSE06": 4.17, "HISS": 4.74, "r²SCAN": 3.73}], "agreement": {"margin": 0.05, "all methods": {"on_each_member's_sign": {"agree": 4, "disagree": 0}, "on_each_pair's_order": {"agree": 6, "disagree": 0}}, "HISS against HSE06": {"on_each_member's_sign": {"agree": 4, "disagree": 0}, "on_each_pair's_order": {"agree": 6, "disagree": 0}, "mean_difference": 0.523, "mean_absolute_difference_as_percent_of_the_mean_size": 14.2, "mean_absolute_difference_in_changes_between_members_as_percent_of_their_mean_size": 13.0}, "r²SCAN against HSE06": {"on_each_member's_sign": {"agree": 4, "disagree": 0}, "on_each_pair's_order": {"agree": 6, "disagree": 0}, "mean_difference": -0.453, "mean_absolute_difference_as_percent_of_the_mean_size": 12.3, "mean_absolute_difference_in_changes_between_members_as_percent_of_their_mean_size": 5.5}}}]}